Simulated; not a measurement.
{"formula": "Ba2GdUO6", "space_group": "C2/m", "property": "relaxed structure and formation energy", "method": {"name": "r²SCAN+U (U = 1 eV on uranium)", "program": "dft", "known_error": "On oxides and halides of Ce and uranium in our tests, it missed measured formation enthalpies by 0.04 eV per atom on average."}, "notes": ["A learned potential took the relaxation's first steps, and DFT finished it. No distortion of lower symmetry was looked for, except any that an order of spins or orbitals brings, so the crystal may be unstable against one.", "The values with spin–orbit coupling rest on a further run, with no atom moved and the spins started along c. All the others leave it out.", "The hull is built from a list of measured and predicted phases of these elements, in the same method. Most of those were relaxed by a learned potential and then loosely by DFT, which in a few left the potential's cell as it was.", "The energies of the metals with a U, and of O₂, F₂ and Cl₂, each have a shift that is fitted to measured formation enthalpies.", "A label such as O1 counts that element's sites, in the structure's order.", "The moments on uranium are the spins alone, without the orbital moment, which opposes the spin and is usually as large or larger. The real moments on uranium, and their order, may be quite different, or they may vanish.", "Uranium has no stable isotope, so this crystal is radioactive.", "The formation energy isn't corrected for spin–orbit coupling.", "In our tests on UO₂, CeO₂ and CeF₃, the gap in r²SCAN+U was about 1 to 3 eV too narrow (against the measured gaps in Chen and Kaltsoyannis, J. Phys. Chem. C 126, 11426, 2022; Lukens et al., Chemical Science, 2023; and Itoh et al., Journal of Luminescence, 2009).", "With spin–orbit coupling a gap in r²SCAN+U is usually too narrow, so it needn't be nearer the real one than the gap without.", "r²SCAN+U can choose the wrong magnetic order, or give one to a crystal that really has none."], "caution": "Some of these results are doubtful; see the notes after them.", "values": {"formation_energy_eV_per_atom": -3.561, "energy_above_hull_meV_per_atom": 0, "band_gap_eV": 2.66, "gap_is_direct": true, "least_direct_gap_eV": 2.66, "density_g_per_cm3": 7.58, "volume_Å3_per_atom": 16.79, "magnetic_order": "ferromagnetic", "kind_of_order_is_decided_in_this_method": false, "net_moment_μB_per_formula_unit": 8.0, "band_gap_with_spin_orbit_eV": 2.45, "dimensions_of_bonding": 3, "is_polar": false, "nearest_neighbours_Å": {"U–O": 2.16, "Gd–O": 2.29, "Ba–O": 2.68}, "neighbours": {"Ba": "11 O at 2.68 to 3.40 Å [1 more O at 3.56 Å]", "Gd": "6 O (4 at 2.29 and 2 at 2.30 Å) [GdO₆ octahedron]", "U": "6 O at 2.16 Å [UO₆ octahedron]", "O1": "1 U at 2.16 Å, 1 Gd at 2.30 Å and 3 Ba (1 at 2.68 and 2 at 3.14 Å)", "O2": "1 U at 2.16 Å, 1 Gd at 2.29 Å and 4 Ba (2 at 2.81 to 2.82 and 2 at 3.38 to 3.40 Å)"}, "shortest_distances_of_other_pairs_Å": {"Ba–U": 3.76, "Ba–Gd": 3.76}, "lowest_mixture_of_other_formulas": [{"formula": "BaGd2O4", "space_group": "Pnma", "share_of_atoms": 0.35, "formation_energy_eV_per_atom": -3.564, "structure_is_from": "the Materials Project"}, {"formula": "Ba2U2O7", "space_group": "Imma", "share_of_atoms": 0.275, "formation_energy_eV_per_atom": -3.538, "structure_is_from": "the Materials Project"}, {"formula": "Ba17U11O42", "space_group": "P-1", "share_of_atoms": 0.219, "formation_energy_eV_per_atom": -3.412, "structure_is_from": "the Materials Project"}, {"formula": "Ba3UO6", "space_group": "P2_1/c", "share_of_atoms": 0.156, "formation_energy_eV_per_atom": -3.296, "structure_is_by_analogy": true}], "energy_above_that_mixture_meV_per_atom": -80}, "structure": {"cell": {"a": 10.7, "b": 6.183, "c": 6.235, "beta": 125.51}, "sites": [["Ba", "4i", 0.2497, 0, 0.7416], ["Gd", "2a", 0, 0, 0], ["U", "2d", 0, 0.5, 0.5], ["O", "4i", 0.2586, 0, 0.1803], ["O", "8j", 0.0433, 0.2567, 0.3018]], "relaxed_in": "r²SCAN+U (U = 1 eV on uranium)", "before_relaxation": {"source": "a calculated one from the Open Quantum Materials Database", "space_group": "P-1", "cell": {"a": 6.165, "b": 6.171, "c": 6.176, "alpha": 60.12, "beta": 60.28, "gamma": 60.67}, "sites": [["Ba", "2i", 0.2576, 0.2417, 0.2511], ["Gd", "1a", 0, 0, 0], ["U", "1h", 0.5, 0.5, 0.5], ["O", "2i", 0.1777, 0.3355, 0.7367], ["O", "2i", 0.2882, 0.7935, 0.6957], ["O", "2i", 0.3104, 0.7812, 0.2011]]}}, "notes_on_the_results": {"notes": ["Another state ties with parallel spins, which are shown by convention.", "The lowest orders that were compared lie within 1 meV per magnetic atom of each other, so in this method the crystal would order only below about 10 K, if at all, unless other pairs of spins couple more strongly.", "The crystal's relaxation began in space group P-1 with 10 atoms in the primitive cell, and ended within 0.03 Å of the higher symmetry of space group C2/m.", "Through its 11 O, Ba shares faces with 4 Ba, 3 Gd and 3 U, edges with 2 Ba, 1 Gd and 1 U, and corners with 10 Ba. Through its 6 O, Gd shares faces with 6 Ba, edges with 2 Ba, and corners with 6 U. Through its 6 O, U shares faces with 6 Ba, edges with 2 Ba, and corners with 6 Gd.", "The formation energy is relative to bcc Ba, ferromagnetic hcp Gd, uranium's fitted energy and O₂'s fitted energy.", "Learned potentials relaxed some other structures of this formula and put them higher, and DFT didn't calculate them, so one may still be lower. The nearest is in space group Fm-3m, and is estimated to lie about 35 meV per atom higher.", "The relaxed crystal is itself among the listed phases, one from OQMD.", "The magnetic order is undecided, since the lowest states are too close to rank with confidence.", "The gap depends on the order: in r²SCAN+U and on the same k-points, another state, with opposed spins and no net moment, has a gap that is 0.12 eV wider.", "Occupations of the f shells' natural orbitals, out of 1 for each spin, with U = 1 eV on uranium: U, majority 1.00, 0.23 × 3, 0.08 × 3 and minority 0.18 × 2, 0.17, 0.08 × 3, 0.00. These 5f orbitals are found without spin–orbit coupling, which would mix them, so the real states are combinations of them.", "The electrons with a U may settle in several states, and this is the lowest that a search found in this cell.", "The band gap is direct, at the zone-boundary point k = (0, 0, 0.5). Both edges of the gap belong to the majority spin. The valence bands are as high at a point near k = (0, 0.38, 0.5), to within 0.01 eV. Here k is in the reciprocal axes of the conventional cell."]}, "run_times": {"relaxation_and_ground_state": ["The learned potential PET-OMat, first guess at the structure, which DFT may not use (10 atoms): 10 s on 4 vCPUs (AMD EPYC).", "r²SCAN+U single point, 12 runs (spin-polarised): from 27 s (10 atoms, 3×3×3 k-mesh, light settings) to 2.3 min (20 atoms, 24 k-points, light settings) on 4 vCPUs (Intel Xeon), summing to 15 min.", "r²SCAN+U single point, 4 runs (spin-polarised): from 27 s (20 atoms, 24 k-points, light settings) to 77 s (10 atoms, 6×6×6 k-mesh) on 16 vCPUs (Intel Xeon), summing to 3.4 min.", "r²SCAN+U search for the lowest filling of the orbitals, 2 runs (10 atoms, spin-polarised, light settings): 30 s (16 k-points) and 2.8 min (3×3×3 k-mesh) on 4 vCPUs (Intel Xeon).", "r²SCAN+U relaxation, 5 runs (spin-polarised): from 2.0 min (10 atoms, 60 k-points, 12 steps) to 6.0 min (20 atoms, 32 k-points, 14 steps) on 16 vCPUs (Intel Xeon), summing to 16 min.", "r²SCAN+U single point with band energies, 3 runs (10 atoms, 6×6×6 k-mesh, spin-polarised): from 37 s (bands at 33 k-points) to 38 s (bands at 117 k-points) on 16 vCPUs (Intel Xeon), summing to 1.9 min.", "r²SCAN+U single point with band energies (10 atoms, 48 k-points, bands at 13 k-points, spin-polarised): 47 s on 4 vCPUs (Intel Xeon).", "r²SCAN+U+SOC single point with band energies, 2 runs (10 atoms, 48 k-points): 91 s (bands at 13 k-points) and 4.2 min (with a search for the band edges over many further k-points) on 16 vCPUs (Intel Xeon).", "Together these used 8.4 vCPU-hours."]}}